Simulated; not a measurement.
{"formula": "RbRh3S5", "space_group": "C2/m", "property": "electric field gradients and quadrupole couplings", "method": {"name": "r²SCAN", "program": "dft", "known_error": "In our tests on 74 crystals, 83 quadrupole couplings of various elements lay typically 10% from the measured ones, and within 25% four times in five, though small ones can be far off."}, "notes": ["The gradients are for atoms at rest. Vzz is the tensor's principal value of largest size. A coupling is the size of eQVzz/h, for the isotope's tabulated quadrupole moment Q (Stone, IAEA, INDC(NDS)-0833, 2021). A site's number counts its element's sites in the structure's order."], "caution": "Some of these results are doubtful; see the notes after them.", "structure": {"cell": {"a": 19.154, "b": 3.554, "c": 12.262, "beta": 123.3}, "sites": [["Rb", "4i", 0.2471, 0, 0.3301], ["Rh", "2a", 0, 0, 0], ["Rh", "2c", 0, 0, 0.5], ["Rh", "4i", 0.3383, 0, 0.1141], ["Rh", "4i", 0.4812, 0, 0.7286], ["S", "4i", 0.0701, 0, 0.8888], ["S", "4i", 0.0898, 0, 0.4156], ["S", "4i", 0.2424, 0, 0.8893], ["S", "4i", 0.4198, 0, 0.8524], ["S", "4i", 0.4314, 0, 0.3517]], "relaxed_in": "r²SCAN", "starting_structure": "a guess, made by putting other elements into another crystal's structure, and relaxing or resizing it with learned potentials"}, "values": {"sites": {"Rb": {"Vzz_1e21_V_per_m2": -5.27, "asymmetry": 0.66, "Vzz_axis": "at 33° to its shortest bond (to S)", "isotope": "87Rb", "quadrupole_coupling_size_MHz": 17.0, "highest_NQR_line_MHz": 9.11}, "Rh1": {"Vzz_1e21_V_per_m2": 6.71, "asymmetry": 0.8}, "Rh2": {"Vzz_1e21_V_per_m2": 3.56, "asymmetry": 0.11}, "Rh3": {"Vzz_1e21_V_per_m2": -4.59, "asymmetry": 0.24}, "Rh4": {"Vzz_1e21_V_per_m2": -6.91, "asymmetry": 0.09}, "S1": {"Vzz_1e21_V_per_m2": -4.52, "asymmetry": 0.25, "isotope": "33S", "quadrupole_coupling_size_MHz": 7.59, "highest_NQR_line_MHz": 3.83}, "S2": {"Vzz_1e21_V_per_m2": -5.05, "asymmetry": 0.65, "isotope": "33S", "quadrupole_coupling_size_MHz": 8.48, "highest_NQR_line_MHz": 4.53}, "S3": {"Vzz_1e21_V_per_m2": -5.93, "asymmetry": 0.52, "isotope": "33S", "quadrupole_coupling_size_MHz": 9.95, "highest_NQR_line_MHz": 5.2}, "S4": {"Vzz_1e21_V_per_m2": -5.62, "asymmetry": 0.34, "isotope": "33S", "quadrupole_coupling_size_MHz": 9.43, "highest_NQR_line_MHz": 4.8}, "S5": {"Vzz_1e21_V_per_m2": -5.06, "asymmetry": 0.72, "isotope": "33S", "quadrupole_coupling_size_MHz": 8.49, "highest_NQR_line_MHz": 4.6}}}, "ground_state": {"method": "r²SCAN", "program": "dft", "energy_above_hull_meV_per_atom": 0, "magnetic_order": "none"}, "notes_on_the_results": {"notes": ["Where the asymmetry is near 1, Vzz's sign and axis say little.", "The remaining notes are on the crystal's structure and ground state.", "In r²SCAN, a gap as narrow as this crystal's is often half the real one, or less."]}, "run_times": {"this_property": ["r²SCAN single point with electric field gradients (18 atoms, 135 k-points): 17 s on 16 vCPUs (Intel Xeon)."]}}